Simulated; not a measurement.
{"formula": "AgC3N2H6S", "space_group": "P-1", "property": "large polarons", "method": {"name": "r²SCAN+rVV10, by Fröhlich's model and Feynman's solution of it, from the band masses, the Born charges and the vibrations at Γ, with the response to a field in r²SCAN", "program": "dft", "known_error": "In our tests on six simple semiconductors and halides, the electrons' coupling lay within 20% of the value that follows from measurements in five (listed by Devreese, arXiv:cond-mat/0004497) and was half of it in CuCl (whose measured phonon we took from memory), and holes, edges of d or f bands and compounds of Pb, Bi or Po weren't tested."}, "notes": ["Masses are in electron masses, at the polar phonons' energy from each band edge, and α is the Fröhlich coupling. The model leaves out short-range forces, which can trap a carrier whatever its α.", "Here k is in the reciprocal vectors of the cell that is given.", "The remaining notes are on the crystal's structure and ground state.", "r²SCAN+rVV10 puts Cu's and Ag's filled d levels too high, so such a compound's gap is typically 0.6 to 1.1 eV too narrow, and can close."], "caution": "Some of these results are doubtful; see the notes after them.", "structure": {"cell": {"a": 5.909, "b": 6.994, "c": 7.371, "alpha": 73.72, "beta": 70.31, "gamma": 81.85}, "sites": [["Ag", "2i", 0.0287, 0.1491, 0.1051], ["C", "2i", 0.3915, 0.7541, 0.1337], ["C", "2i", 0.4621, 0.0629, 0.4116], ["C", "2i", 0.4997, 0.7169, 0.6337], ["N", "2i", 0.2424, 0.6766, 0.6912], ["N", "2i", 0.3988, 0.2592, 0.9345], ["H", "2i", 0.1904, 0.7002, 0.5679], ["H", "2i", 0.2215, 0.5295, 0.7613], ["H", "2i", 0.2708, 0.0466, 0.4383], ["H", "2i", 0.3956, 0.3421, 0.4953], ["H", "2i", 0.4381, 0.9907, 0.7216], ["H", "2i", 0.4358, 0.3632, 0.242], ["S", "2i", 0.0977, 0.7668, 0.2354]], "relaxed_in": "r²SCAN+rVV10", "starting_structure": "a measured one from the Crystallography Open Database"}, "values": {"electron_frohlich_coupling": 3.27, "electron_polaron_binding_meV": 60, "electron_polaron_mass_m_e": 2.7, "hole_frohlich_coupling": 5.96, "hole_polaron_binding_meV": null, "hole_polaron_mass_m_e": null, "mean_longitudinal_polar_phonon_meV": 18}, "ground_state": {"method": "r²SCAN+rVV10", "program": "dft", "energy_above_hull_meV_per_atom": 168, "magnetic_order": "none"}, "notes_on_the_results": {"notes": ["ε∞ is 3.22 and ε₀ is 4.62, and 1/ε∞ − 1/ε₀, as a mean over directions, is 0.0943. The longitudinal polar modes that screen most lie between 7 and 58 meV. One mean stands for them only roughly.", "Electrons, at the zone-boundary point k = (0, 0.5, 0): the conductivity mass is 1.1, and α uses ⟨√m⟩² = 1.3. Summed over the polar modes, α is 3.27, and with a mean phonon of 18 meV the length √(ħ/2mω) is 13.0 Å. The polaron is bound by 60.2 meV, and its mass is 2.7. With the band's anisotropy, the coupling is taken to add to the polaron's mass as α = 3.88 would in a round band. By direction and band, the masses run from about 0.61 to 4.5 or more, so one mass stands for them only roughly.", "Holes, at the zone-boundary point k = (0.5, 0, 0): the conductivity mass is 3.6, and α uses ⟨√m⟩² = 4.4. Summed over the polar modes, α is 5.96, and with a mean phonon of 18 meV the length √(ħ/2mω) is 6.9 Å. The polaron is bound by 119 meV, and its mass is 96. With the band's anisotropy, the coupling is taken to add to the polaron's mass as α = 7.77 would in a round band. By direction and band, the masses run from about 1.7 to 17 or more, so one mass stands for them only roughly. The polaron's binding and mass count as no value, since so strongly coupled a carrier may well trap itself and hop, which a large polaron's model doesn't describe.", "The remaining notes are on the crystal's structure and ground state.", "Its volume ends 6% smaller than in the measured structure from which it began. The calculation leaves out thermal and zero-point expansion."]}, "run_times": {"this_property": ["r²SCAN+rVV10 finite-difference Γ-point phonons with their ground state (26 atoms, 36 k-points): 7.4 min on 16 vCPUs (Intel Xeon).", "r²SCAN DFPT permittivity and Born charges with their ground state (26 atoms, 36 k-points, further k-points of its own for the field's response): 9 s on 16 vCPUs (AMD EPYC).", "r²SCAN+rVV10 single point with band energies, 2 runs (26 atoms, 36 k-points, bands at 189 k-points): 15 to 20 s each on 16 vCPUs (Intel Xeon).", "Together these used 2.2 vCPU-hours."]}}